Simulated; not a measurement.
{"formula": "GdNiC2", "space_group": "Amm2", "property": "magnetic moments under pressure", "method": {"name": "r²SCAN, from cells of slightly less and more volume with the shape and atoms relaxed, at 0 K", "program": "dft", "known_error": "In our tests of r²SCAN on three strongly magnetic metals, the net moment's fall with pressure was within 12% of the measured one in two of them, but three times too small in YFe₂, and in 29 crystals whose d ln m/d ln V was 1 or more, another meta-GGA found no magnetic order in half, and typically differed by a factor of two in the rest."}, "notes": ["The remaining notes are on the crystal's structure and ground state.", "r²SCAN can choose the wrong magnetic order in a metal."], "structure": {"cell": {"a": 3.686, "b": 4.493, "c": 6.009}, "sites": [["Gd", "2a", 0, 0, 0], ["Ni", "2b", 0.5, 0, 0.3898], ["C", "4e", 0.5, 0.1519, 0.6993]], "relaxed_in": "r²SCAN", "starting_structure": "a calculated one from the Materials Project"}, "values": {"log_moment_slope_with_log_volume": 0.05, "hydrostatic_bulk_modulus_GPa": 153}, "ground_state": {"method": "r²SCAN", "program": "dft", "energy_above_hull_meV_per_atom": 0, "magnetic_order": "antiferromagnetic"}, "notes_on_the_results": {"notes": ["With 2% less and more volume (steps of 0.02 in ln V), and the shape and atoms relaxed, in the same magnetic order, the pressure changes by +3.19 and −2.92 GPa, which is a bulk modulus of 153 GPa. Each 1% of volume changes a by 0.55%, b by 0.20% and c by 0.24%.", "The integral of the spin density's size, which is 1.81 μB per atom, changes by −0.11% when squeezed and by +0.11% when stretched, so d ln m/d ln V is 0.05."]}, "run_times": {"this_property": ["r²SCAN relaxation in a fixed cell, 6 runs (16 atoms, 504 k-points, spin-polarised): from 66 s (1 step) to 2.8 min (5 steps) on 16 vCPUs (AMD EPYC), summing to 10 min."]}}